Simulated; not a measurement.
{"material": "amorphous SiO₂/largely crystalline HfO₂ with an oxide layer of In", "family": "dipole layers between amorphous silica and largely crystalline hafnia", "design": {"dopant": "In", "codopant": null, "share": 50}, "added_cations_1e14_per_cm2": {"In": 7.26}, "method": "Learned potentials made this structure. NEP89 quenched the two films, and PET-MAD relaxed them, and then, with every mass set to 25 u, melted the middle of the stack at 5000 K, held it at 3200 K for 4.5 ps, cooled it to 1400 K in 9 ps and then to 100 K, and relaxed it. r²SCAN at 500 eV (PAW, Γ point, dipole correction) then relaxed it for up to 12 steps, towards 0.12 eV/Å. Atoms tagged 0 stayed where the potentials put them, and those tagged 2 moved as one body. The undoped stacks' and crystalline oxides' values were calculated beforehand in the DFT code, with the same PAW files. A threshold shift is the vacuum step of a blank, which is the same stack with a layer of HfO₂, less this stack's.", "check_against_measurements": "This method missed its check: for six elements, differences between mean shifts were 0.32 V off, where 0.25 was allowed and predicting no change gives 0.44. That supports a large change's direction, and not its size. The other quantities are unchecked. No measured shift was compared for In.", "limits": "There is no silicon channel, gate metal or fixed charge, and the layer was put at the interface by hand. The potentials have no explicit long-range electrostatics. PET-MAD's energies favour large dipoles more than r²SCAN's do, so it probably exaggerates differences between layers. The slab's free faces can set its gap. The melt's height is fixed by an assumed volume for each oxide, which the added thickness mostly repeats.", "note": "This is one small glass. Its step scatters from glass to glass by 0.6 to 1.2 V, depending on the layer, so only the mean of many is a prediction. A state's shares are as the DFT code divides it among the atoms, and another division would give other shares.", "zero_of_the_shifts": "The blank only adds HfO₂ to HfO₂, which should shift nothing, yet its vacuum step lies 0.26 ± 0.05 V from that of the stack with no layer, for an unknown cause. So the zero of these shifts is unsure by about that much, and those from the blank were mostly more negative than the measured ones. This layer's mean shift is negative from the blank and positive from the stack with no layer, so the calculation doesn't show which way it moves a threshold.", "threshold_shift_of_all_cells_V": {"mean": -0.026, "standard_error": 0.066, "cells": 124, "mean_from_the_stack_with_no_layer": 0.25}, "r2SCAN": {"vacuum_step_hafnia_less_silica_eV": -2.127, "slab_gap_eV": 2.731, "highest_filled_state_shares": {"Si": 0.04, "O": 0.96, "Hf": 0.0, "In": 0.0}, "lowest_empty_state_shares": {"Si": 0.01, "O": 0.52, "Hf": 0.06, "In": 0.41}, "threshold_shift_V": 0.332, "largest_force_left_eV_per_angstrom": 0.71, "dopants": {"In": {"effective_coordination_number": 4.72, "oxygen_bond_angstrom": 2.137, "share_of_its_oxygens_on_Si": 0.23, "share_of_its_oxygens_on_Hf": 0.77}}, "Si_O_Si_bridges": 45, "oxygens_on_one_Si": 7, "O_O_bonds": 0}, "structure_from_the_learned_potentials": {"cell_angstrom": [10.5, 10.5, 29.0], "elements": "Si O O Si O O Si O O O O O O O O O O O Si Si O Si O O O O Si Si O O Si O O Si Si O Si O Si Si O O O O Si Si O O O O O O O Si Si O O O Si Si Si O O Si O O O Si O O O Si O O O O Hf O O O O Hf O O O O Hf O O O O O O Hf O Hf O O Hf O O O O Hf Hf Hf Hf Hf O Hf Hf Hf Hf O Hf Hf Hf O Hf O O O O Hf O Hf O O O O O O O O O O Hf O O Hf O Hf O O O O In In O O O In O In O O In O O In In In O O", "tags": "00100110100011011001000010011011101100100111100001101101110010010111010111121121111211222212122221221222112121112122112211122111221212221122211211111111111111111111", "positions_angstrom": [[9.808, 4.388, 6.111], [6.827, 3.411, 7.905], [9.729, 6.902, 12.127], [0.954, 9.727, 6.559], [6.502, 7.398, 5.563], [4.814, 7.221, 10.153], [2.928, 4.458, 9.312], [2.878, 5.903, 8.467], [8.555, 7.768, 9.89], [0.759, 0.532, 5.573], [5.803, 4.938, 6.115], [9.678, 7.114, 7.566], [5.958, 3.305, 12.248], [3.214, 4.574, 10.892], [9.866, 4.404, 7.726], [2.786, 8.255, 9.066], [10.335, 1.308, 11.976], [4.779, 7.23, 7.4], [6.358, 0.833, 6.547], [9.169, 1.503, 10.889], [8.28, 4.0, 5.717], [10.03, 7.358, 6.003], [0.396, 3.266, 5.618], [7.738, 0.859, 7.445], [6.315, 4.729, 10.095], [0.888, 8.255, 5.877], [6.811, 3.658, 6.308], [9.574, 8.171, 11.108], [2.964, 9.658, 11.17], [4.859, 0.7, 7.263], [10.347, 4.006, 9.218], [4.472, 8.24, 13.015], [7.74, 1.476, 11.703], [3.263, 0.778, 7.697], [5.824, 3.524, 9.133], [2.713, 7.13, 11.565], [3.914, 7.117, 8.743], [10.159, 9.804, 7.581], [6.184, 1.894, 11.439], [6.037, 6.415, 6.758], [4.265, 3.652, 8.724], [0.259, 4.564, 12.635], [6.075, 2.116, 9.852], [1.462, 3.749, 9.12], [4.464, 7.155, 11.801], [0.844, 1.93, 6.423], [7.196, 6.24, 7.916], [6.655, 10.052, 5.566], [10.175, 5.834, 5.437], [2.441, 1.601, 11.772], [10.017, 5.285, 10.179], [2.39, 1.992, 6.986], [0.585, 8.479, 10.54], [3.469, 0.671, 10.924], [7.415, 8.677, 5.96], [9.083, 9.287, 12.165], [9.496, 2.865, 10.038], [3.324, 0.944, 9.325], [9.21, 0.554, 8.092], [8.287, 7.394, 8.335], [1.238, 1.184, 12.8], [6.299, 2.237, 5.702], [8.869, 8.301, 5.315], [2.186, 8.385, 10.557], [10.222, 1.77, 7.623], [8.066, 4.903, 12.093], [4.944, 0.847, 11.649], [6.477, 4.771, 11.706], [7.6, 8.695, 7.602], [9.102, 0.387, 9.698], [2.43, 9.941, 7.227], [9.625, 5.321, 11.773], [3.491, 5.722, 14.021], [0.904, 10.468, 17.953], [6.175, 7.779, 19.224], [6.221, 8.956, 23.673], [4.475, 6.765, 19.611], [2.794, 7.802, 19.244], [2.722, 8.958, 23.675], [2.503, 2.731, 19.883], [8.016, 5.186, 18.051], [1.039, 1.46, 19.478], [6.593, 10.298, 15.845], [4.467, 6.553, 21.671], [7.254, 2.537, 18.212], [0.864, 5.226, 18.113], [4.465, 2.555, 23.247], [9.719, 6.517, 23.632], [0.969, 9.278, 21.862], [2.719, 3.704, 23.685], [6.218, 5.262, 19.962], [6.216, 1.262, 23.618], [6.082, 4.781, 16.154], [2.719, 10.393, 22.142], [0.961, 1.307, 21.662], [6.221, 10.393, 22.145], [4.465, 1.302, 21.661], [8.243, 7.859, 17.64], [9.72, 10.397, 22.148], [9.721, 8.96, 23.68], [9.7, 5.462, 20.083], [4.47, 9.276, 21.856], [7.969, 1.306, 21.666], [4.471, 7.809, 23.252], [2.721, 4.022, 18.351], [8.056, 1.291, 19.556], [0.966, 2.555, 23.252], [0.915, 6.634, 19.57], [6.214, 3.704, 23.675], [8.041, 6.652, 19.519], [9.754, 9.243, 18.248], [6.349, 9.06, 17.359], [7.972, 7.809, 23.252], [6.258, 0.404, 20.034], [6.217, 5.144, 22.151], [2.718, 5.144, 22.157], [2.642, 9.244, 17.695], [9.72, 5.731, 15.929], [0.97, 7.811, 23.257], [9.717, 1.264, 23.622], [2.473, 10.157, 15.861], [2.647, 0.038, 19.864], [4.552, 9.829, 17.944], [9.719, 5.147, 22.158], [7.972, 6.555, 21.67], [1.094, 6.416, 16.181], [9.75, 0.05, 19.978], [8.062, 10.392, 18.033], [7.97, 4.029, 21.865], [7.973, 9.278, 21.86], [2.689, 5.39, 20.016], [2.719, 6.516, 23.628], [0.776, 7.843, 17.633], [2.715, 1.262, 23.613], [0.968, 4.03, 21.87], [6.222, 6.513, 23.622], [4.3, 5.971, 15.802], [9.738, 7.918, 19.744], [4.464, 4.026, 21.86], [7.967, 2.558, 23.252], [9.716, 3.706, 23.684], [6.116, 4.163, 18.114], [9.754, 2.535, 19.353], [0.965, 6.558, 21.674], [9.779, 10.13, 15.682], [5.98, 7.433, 16.157], [8.127, 1.002, 16.089], [10.136, 9.088, 13.913], [1.445, 2.546, 17.602], [1.036, 7.641, 14.55], [4.522, 2.894, 18.266], [2.212, 5.077, 12.581], [9.535, 2.403, 16.257], [4.385, 1.158, 19.463], [4.398, 5.526, 18.015], [5.567, 6.003, 12.264], [7.743, 6.251, 16.189], [2.572, 4.973, 16.335], [3.152, 7.631, 16.28], [0.938, 1.225, 15.966], [9.738, 3.868, 17.737], [2.878, 8.837, 14.249], [1.372, 10.09, 13.239], [1.286, 2.067, 14.128]]}, "structure_after_r2SCAN": {"cell_angstrom": [10.5, 10.5, 29.0], "elements": "Si O O Si O O Si O O O O O O O O O O O Si Si O Si O O O O Si Si O O Si O O Si Si O Si O Si Si O O O O Si Si O O O O O O O Si Si O O O Si Si Si O O Si O O O Si O O O Si O O O O Hf O O O O Hf O O O O Hf O O O O O O Hf O Hf O O Hf O O O O Hf Hf Hf Hf Hf O Hf Hf Hf Hf O Hf Hf Hf O Hf O O O O Hf O Hf O O O O O O O O O O Hf O O Hf O Hf O O O O In In O O O In O In O O In O O In In In O O", "tags": "00100110100011011001000010011011101100100111100001101101110010010111010111121121111211222212122221221222112121112122112211122111221212221122211211111111111111111111", "positions_angstrom": [[9.808, 4.388, 6.111], [6.827, 3.411, 7.905], [9.567, 6.965, 12.096], [0.954, 9.727, 6.559], [6.502, 7.398, 5.563], [4.695, 6.994, 10.212], [2.934, 4.465, 9.282], [2.878, 5.903, 8.467], [8.493, 7.768, 9.871], [0.759, 0.532, 5.573], [5.803, 4.938, 6.115], [9.678, 7.114, 7.566], [5.91, 3.284, 12.256], [3.287, 4.557, 10.85], [9.866, 4.404, 7.726], [2.855, 8.319, 9.075], [10.258, 1.542, 11.911], [4.779, 7.23, 7.4], [6.358, 0.833, 6.547], [9.077, 1.589, 10.827], [8.28, 4.0, 5.717], [10.03, 7.358, 6.003], [0.396, 3.266, 5.618], [7.738, 0.859, 7.445], [6.35, 4.675, 10.103], [0.888, 8.255, 5.877], [6.811, 3.658, 6.308], [9.542, 8.203, 11.018], [2.832, 9.689, 11.255], [4.859, 0.7, 7.263], [10.329, 4.05, 9.216], [4.511, 8.169, 12.921], [7.682, 1.485, 11.679], [3.263, 0.778, 7.697], [5.82, 3.512, 9.127], [2.555, 7.116, 11.506], [3.914, 7.117, 8.743], [10.159, 9.804, 7.581], [6.117, 1.878, 11.439], [6.037, 6.415, 6.758], [4.265, 3.652, 8.724], [0.12, 4.621, 12.671], [6.006, 2.093, 9.852], [1.445, 3.767, 9.163], [4.3, 6.856, 11.925], [0.844, 1.93, 6.423], [7.196, 6.24, 7.916], [6.655, 10.052, 5.566], [10.175, 5.834, 5.437], [2.404, 1.738, 11.493], [10.019, 5.333, 10.18], [2.39, 1.992, 6.986], [0.547, 8.48, 10.446], [3.44, 0.655, 10.878], [7.415, 8.677, 5.96], [9.06, 9.415, 11.964], [9.38, 2.936, 9.956], [3.357, 0.87, 9.299], [9.21, 0.554, 8.092], [8.287, 7.394, 8.335], [1.222, 1.521, 12.573], [6.299, 2.237, 5.702], [8.869, 8.301, 5.315], [2.161, 8.36, 10.536], [10.222, 1.77, 7.623], [8.082, 4.794, 12.093], [4.875, 0.829, 11.669], [6.5, 4.735, 11.71], [7.6, 8.695, 7.602], [9.088, 0.426, 9.693], [2.43, 9.941, 7.227], [9.556, 5.378, 11.75], [3.642, 5.842, 13.255], [0.952, 10.687, 17.352], [6.292, 7.854, 18.574], [6.291, 9.004, 22.96], [4.599, 6.826, 18.912], [2.894, 7.858, 18.666], [2.792, 9.006, 22.962], [2.694, 2.736, 19.103], [8.113, 5.276, 17.334], [1.066, 1.614, 18.833], [6.588, 10.493, 15.222], [4.537, 6.601, 20.957], [7.322, 2.588, 17.4], [1.023, 5.424, 17.424], [4.536, 2.603, 22.533], [9.789, 6.565, 22.918], [1.039, 9.325, 21.148], [2.789, 3.751, 22.971], [6.268, 5.298, 19.232], [6.287, 1.31, 22.904], [6.205, 4.943, 15.421], [2.79, 10.44, 21.428], [1.031, 1.355, 20.948], [6.291, 10.441, 21.431], [4.535, 1.35, 20.948], [8.333, 7.963, 16.926], [9.79, 10.445, 21.434], [9.791, 9.008, 22.966], [9.795, 5.525, 19.358], [4.54, 9.323, 21.142], [8.04, 1.354, 20.952], [4.541, 7.857, 22.538], [2.846, 4.155, 17.628], [8.116, 1.396, 18.871], [1.037, 2.603, 22.538], [0.994, 6.789, 18.892], [6.284, 3.752, 22.961], [8.151, 6.752, 18.801], [9.808, 9.401, 17.504], [6.434, 9.198, 16.698], [8.042, 7.857, 22.539], [6.308, 0.557, 19.343], [6.287, 5.191, 21.437], [2.788, 5.192, 21.444], [2.713, 9.424, 17.231], [9.875, 5.888, 15.286], [1.04, 7.859, 22.543], [9.787, 1.312, 22.909], [2.655, 10.43, 15.465], [2.704, 0.084, 19.161], [4.666, 9.885, 17.376], [9.789, 5.195, 21.445], [8.042, 6.603, 20.956], [1.258, 6.587, 15.576], [9.79, 0.157, 19.286], [8.052, 10.471, 17.425], [8.04, 4.077, 21.151], [8.043, 9.326, 21.146], [2.818, 5.409, 19.306], [2.79, 6.564, 22.914], [0.915, 8.05, 17.035], [2.785, 1.31, 22.899], [1.038, 4.078, 21.156], [6.292, 6.561, 22.909], [4.483, 6.229, 15.111], [9.8, 8.005, 19.028], [4.535, 4.074, 21.146], [8.037, 2.605, 22.538], [9.787, 3.754, 22.97], [6.209, 4.272, 17.342], [9.783, 2.663, 18.682], [1.035, 6.606, 20.96], [9.779, 10.204, 15.401], [6.104, 7.568, 15.513], [8.059, 1.264, 15.553], [10.142, 9.241, 13.642], [1.393, 2.824, 16.994], [1.145, 7.897, 14.069], [4.62, 3.017, 17.471], [2.095, 4.688, 12.455], [9.6, 2.522, 15.582], [4.448, 1.298, 18.757], [4.512, 5.66, 17.255], [5.789, 6.046, 12.275], [7.888, 6.377, 15.455], [2.724, 5.129, 15.546], [3.26, 7.759, 15.734], [1.017, 1.39, 15.421], [9.883, 4.023, 17.044], [2.932, 9.138, 13.823], [1.276, 10.523, 13.242], [1.495, 2.571, 13.76]]}, "run_times": ["melt and quench of 2 cells with the learned potential PET-MAD, 64 runs (164 atoms): 2,241 to 4,167 s each on 4 vCPUs (AMD EPYC, Intel Xeon).", "r²SCAN relaxation, 127 runs (164 atoms): 98 to 1,196 s each on 16 vCPUs (AMD EPYC, Intel Xeon).", "HSE06 single point, 4 runs (164 atoms): 420 to 508 s each on 16 vCPUs (AMD EPYC)."]}